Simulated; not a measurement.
{"formula": "TaPd2", "space_group": "Immm", "property": "vacancy", "of": {"defect": "Ta vacancy", "charge": 0}, "method": {"name": "r²SCAN supercell, relaxed in a fixed cell", "program": "dft", "known_error": "In 25 pure metals the vacancy's energy was 0.3 eV from the measured one on average and up to 1.1 eV off; no alloy or metallic compound was checked, and of magnetic compounds only two oxides, whose O vacancies were 0.3 and 0.9 eV too high."}, "notes": ["It is in a supercell of 48 atoms that repeats every 9.6 Å.", "In the compound the chemical potential of Ta is at most its element's, and wherever it is lower, the vacancy costs less by as much.", "The values leave out spin–orbit coupling."], "caution": "The crystal's structure or ground state is in some doubt; see the notes after the results.", "structure": {"cell": {"a": 2.882, "b": 3.83, "c": 8.447}, "sites": [["Ta", "2a", 0, 0, 0], ["Pd", "4i", 0, 0, 0.335]], "relaxed_in": "r²SCAN", "starting_structure": "a measured one from the Crystallography Open Database"}, "values": {"formation_energy_with_its_atom_put_in_its_element_eV": 2.72, "the_same_with_no_atom_moved_eV": 3.01, "element_as": "bcc Ta (space group Im-3m)", "change_of_net_moment_muB": 0.0}, "ground_state": {"method": "r²SCAN", "program": "dft", "energy_above_hull_meV_per_atom": 0, "magnetic_order": "none"}, "notes_on_the_results": {"notes": ["Relaxing moves the nearest atoms: 10 Pd by 0.01 Å inwards on average; 2 Ta by 0.20 Å inwards on average.", "A learned potential (PET-OMat) gave DFT its first guess, and found no other low minimum by pushing the atoms around this vacancy.", "The remaining notes are on the crystal's structure and ground state.", "Learned potentials relaxed some other structures of this formula and put them higher, and DFT didn't calculate them, so one may still be lower."]}, "run_times": {"this_property": ["The learned potential PET-OMat, relaxations of a supercell with a vacancy (47 atoms, 1 defect position): 20 s on 16 vCPUs (AMD EPYC).", "r²SCAN relaxation in a fixed cell, 2 runs (3×3×3 k-mesh, 4 steps): 24 s (47 atoms) and 26 s (48 atoms) on 16 vCPUs (AMD EPYC).", "r²SCAN single point, 5 runs: from 14 s (47 atoms, 3×3×3 k-mesh) to 82 s (47 atoms, 192 k-points) on 16 vCPUs (AMD EPYC), summing to 3.2 min.", "r²SCAN single point (3 atoms, 432 k-points): 4 s on 4 vCPUs (AMD EPYC).", "Together these used 70 vCPU-minutes.", "Its runs, timed or not, include those on the perfect crystal, but not any shared ones behind its element's energy."]}}